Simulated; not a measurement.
{"formula": "Ti2NbGe", "space_group": "P4/mmm", "property": "plasma frequency and Fermi velocity", "method": {"name": "r²SCAN", "program": "The DFT code and BoltzTraP2 26.3.1", "known_error": "In our tests on 28 metals, its plasma frequencies missed the measured ones by 13% in the median and were mostly too high, most of all in the magnets Fe and FeSn, at 1.7 and 2.6 times the measured."}, "notes": ["BoltzTraP2 interpolated the bands from 702 irreducible k-points. The sums over the Fermi surface are at 300 K, without spin–orbit coupling. The plasma frequency is Drude's, unscreened. All electrons are taken to have one mean free path λ, which isn't calculated. Correlations that make electrons heavier are left out."], "values": {"plasma_frequency_eV": 4.17, "rms_fermi_velocity_1e5_m_per_s": 3.72, "resistivity_times_mean_free_path_1e-16_ohm_m2": 11.2, "lowest_plasma_frequency_eV": 3.56, "highest_plasma_frequency_eV": 4.45, "resistivity_times_mean_free_path_along_best_axis_1e-16_ohm_m2": 9.83, "resistivity_times_mean_free_path_along_worst_axis_1e-16_ohm_m2": 15.4}, "structure": {"cell": {"a": 3.348, "c": 5.841}, "sites": [["Ti", "2g", 0, 0, 0.2582], ["Nb", "1c", 0.5, 0.5, 0], ["Ge", "1d", 0.5, 0.5, 0.5]], "relaxed_in": "r²SCAN", "starting_structure": "a calculated one from the Alexandria database"}, "ground_state": {"method": "r²SCAN", "program": "dft", "energy_above_hull_meV_per_atom": 93, "magnetic_order": "none"}, "notes_on_the_results": {"notes": ["The plasma frequency is 4.45 eV in the ab plane and 3.56 along c, with a root mean square of 4.17. On their own k-mesh, these sums have 0.79 states per eV and atom at the Fermi level.", "The resistivity times λ is 9.83 × 10⁻¹⁶ Ω m² in the ab plane and 15.4 along c, with a harmonic mean of 11.2."]}, "run_times": {"this_property": ["r²SCAN single point with band energies, 5 runs (4 atoms, 648 k-points): from 8 s (bands at 126 k-points) to 16 s (bands at 702 k-points) on 4 vCPUs (Intel Xeon), summing to 59 s.", "BoltzTraP2, band interpolation and Boltzmann transport, 3 runs (4 atoms): from 4 s (5 bands, 126 irreducible k-points) to 8 s (5 bands, 702 irreducible k-points) on 4 vCPUs (Intel Xeon), summing to 17 s.", "Together these used 5.1 vCPU-minutes."]}}